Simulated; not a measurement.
{"formula": "CaSe2", "space_group": "Pa-3", "property": "refractive index and optical absorption", "method": {"name": "r²SCAN+rVV10 by independent particles, moved to HSE06's gap, without excitons, local fields, phonons or spin–orbit coupling", "program": "dft", "known_error": "In our tests on 54 crystals with direct gaps over 1.2 eV, it missed the refractive index measured below the gap by 3% on average, while Abbe numbers were about a quarter too high, and absorption near the edge was often only half the measured."}, "notes": ["The onsets share the error of HSE06's gap. In our tests on 150 semiconductors to which it gave 1 to 4 eV, HSE06 missed the measured gap by 0.3 eV on average, and was up to about 1 eV too narrow in ionic ones.", "Coordinates of k are in the reciprocal axes of the conventional cell.", "The remaining notes are on the crystal's structure and ground state.", "The gap in r²SCAN+rVV10 is typically 20 to 30% too narrow, by our tests."], "structure": {"cell": {"a": 6.942}, "sites": [["Ca", "4a", 0, 0, 0], ["Se", "8c", 0.4008, 0.4008, 0.4008]], "relaxed_in": "r²SCAN+rVV10", "starting_structure": "a guess, made by putting other elements into another crystal's structure, and relaxing or resizing it with learned potentials"}, "values": {"refractive_index_at_long_wavelengths": 2.27, "electronic_permittivity": 5.17, "refractive_index_at_589_nm": 2.41, "abbe_number": 11, "onset_of_direct_absorption_at_1_per_μm_eV": 3.16, "onset_above_band_gap_eV": 0.06, "onset_of_direct_absorption_at_10_per_μm_eV": 3.28, "direct_absorption_at_589_nm_per_μm": 0, "efficiency_of_an_ideal_solar_cell_0.5_μm_thick_by_direct_absorption_percent": 3.0}, "ground_state": {"method": "r²SCAN+rVV10", "program": "dft", "energy_above_hull_meV_per_atom": 98, "magnetic_order": "none"}, "notes_on_the_results": {"notes": ["Every transition is moved up by 0.74 eV, which makes the least direct gap 3.16 eV, as in HSE06. The band gap in HSE06 is 3.10 eV, and without phonons nothing is absorbed between the two.", "The transition across r²SCAN+rVV10's least direct gap, at a point near k = (0.37, 0.37, 0.03), is weak: its Kane energy 2|p|²/m is 0.19 eV, as a mean over polarisations. The first transition at that point whose mean Kane energy is 1 eV or more lies 2.00 eV higher.", "Up to 10 eV, the mean ε₂, smoothed by 0.1 eV, has peaks of 5.1 at 3.6 eV, 11 at 5.7 eV, 11 at 6.9 eV and 7.8 at 7.7 eV.", "Sunlight (AM1.5G) offers 1.4 mA/cm² above the band gap of 3.10 eV, of which a film 500 nm thick on a mirror, with no reflection at its front, absorbs 1.2 by direct transitions. With only the radiative loss of a perfect absorber with that gap, a film's efficiency would be 3.0%."]}, "run_times": {"this_property": ["HSE06 single point with band energies (12 atoms, 32 k-points, bands at 2 k-points): 25 s on 16 vCPUs (Intel Xeon).", "r²SCAN+rVV10 single point with independent-particle optics (12 atoms, 54 k-points, 164 bands, k·p interpolation between the k-points): 35 s on 4 vCPUs (Intel Xeon).", "r²SCAN+rVV10 single point with independent-particle optics (12 atoms, 54 k-points, 1 k-point for the optics, 43 empty bands): 23 s on 4 vCPUs (Intel Xeon).", "Together these used 11 vCPU-minutes."]}}